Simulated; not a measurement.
{"formula": "Ca(N2H4)2(BH4)2", "space_group": "C2/m", "property": "infrared spectrum", "method": {"name": "r²SCAN+rVV10, from the harmonic vibrations at Γ and the Born charges, with the response to a field in r²SCAN", "program": "dft", "known_error": "In our tests of r²SCAN on 200 measured infrared and Raman lines of 41 crystals, half of the frequencies were within 1.6% and nine in ten within 7%, soft ones worst, but no intensity was compared with a measurement."}, "notes": ["By symmetry, the optical modes are 18Ag + 15Bg, seen in Raman spectra alone; and 15Au + 18Bu, seen in infrared spectra alone.", "Only a few kinds of bond are examined in naming a mode's motion, so it may also stretch others.", "The lines are at their harmonic, transverse frequencies. Stability away from Γ wasn't calculated. Intensities are areas, averaged over directions and for a mole of the formula as it's written. A relative one has the largest as 100, and is null where symmetry forbids the line. Brackets give the direction of the field that is absorbed. Only the main shares of the kinetic energy are given.", "Harmonic stretches of bonds to H lie several per cent above the real ones.", "The remaining notes are on the crystal's structure and ground state.", "The gap in r²SCAN+rVV10 is typically 20 to 30% too narrow, by our tests."], "caution": "Some of these results are doubtful; see the notes after them.", "structure": {"cell": {"a": 9.799, "b": 8.539, "c": 4.561, "beta": 109.42}, "sites": [["Ca", "2a", 0, 0, 0], ["B", "4i", 0.2877, 0, 0.0165], ["N", "8j", 0.0479, 0.2095, 0.4087], ["H", "4i", 0.2923, 0, 0.7516], ["H", "4i", 0.4087, 0, 0.2072], ["H", "8j", 0.0456, 0.3181, 0.3124], ["H", "8j", 0.1493, 0.1949, 0.5643], ["H", "8j", 0.224, 0.118, 0.0556]], "relaxed_in": "r²SCAN+rVV10", "starting_structure": "a calculated one from the Materials Cloud three-dimensional crystals database, as copied in the data set Massive Atomic Diversity"}, "values": {"infrared_active_lines": 33, "strongest_line_cm-1": 2436, "its_intensity_km_per_mol": 905, "total_intensity_km_per_mol": 6761, "highest_polar_longitudinal_frequency_cm-1": 3485, "lines": [{"frequency_cm-1": 55, "symmetry": "Bg", "relative_intensity": null, "raman_active": true, "kinetic_energy": "N 63%, H 28%", "motion": "shifts N₂H₄ groups"}, {"frequency_cm-1": 89, "symmetry": "Bu (⊥ b)", "relative_intensity": 4, "raman_active": false, "kinetic_energy": "Ca 32%, H 28%, N 27%"}, {"frequency_cm-1": 142, "symmetry": "Ag", "relative_intensity": null, "raman_active": true, "kinetic_energy": "B 56%, H 26%, N 18%", "motion": "shifts BH₄ groups"}, {"frequency_cm-1": 149, "symmetry": "Bg", "relative_intensity": null, "raman_active": true, "kinetic_energy": "N 82%, H 18%", "motion": "shifts N₂H₄ groups"}, {"frequency_cm-1": 167, "symmetry": "Bu (⊥ b)", "relative_intensity": 23, "raman_active": false, "kinetic_energy": "B 44%, H 25%, Ca 20%", "motion": "shifts BH₄ groups"}, {"frequency_cm-1": 176, "symmetry": "Au (∥ b)", "relative_intensity": 16, "raman_active": false, "kinetic_energy": "B 40%, Ca 26%, H 22%"}, {"frequency_cm-1": 181, "symmetry": "Ag", "relative_intensity": null, "raman_active": true, "kinetic_energy": "N 39%, H 37%, B 25%"}, {"frequency_cm-1": 204, "symmetry": "Bu (⊥ b)", "relative_intensity": 3, "raman_active": false, "kinetic_energy": "N 53%, Ca 26%, H 16%"}, {"frequency_cm-1": 207, "symmetry": "Bg", "relative_intensity": null, "raman_active": true, "kinetic_energy": "B 52%, H 37%", "motion": "shifts BH₄ groups"}, {"frequency_cm-1": 211, "symmetry": "Au (∥ b)", "relative_intensity": 9, "raman_active": false, "kinetic_energy": "N 48%, H 30%, B 18%"}, {"frequency_cm-1": 236, "symmetry": "Bu (⊥ b)", "relative_intensity": 14, "raman_active": false, "kinetic_energy": "H 76%, B 17%", "motion": "turns BH₄ groups"}, {"frequency_cm-1": 247, "symmetry": "Ag", "relative_intensity": null, "raman_active": true, "kinetic_energy": "H 70%, N 26%", "motion": "turns BH₄ groups"}, {"frequency_cm-1": 269, "symmetry": "Bg", "relative_intensity": null, "raman_active": true, "kinetic_energy": "N 71%, H 25%", "motion": "turns N₂H₄ groups"}, {"frequency_cm-1": 279, "symmetry": "Ag", "relative_intensity": null, "raman_active": true, "kinetic_energy": "N 54%, H 29%, B 16%", "motion": "turns N₂H₄ groups"}, {"frequency_cm-1": 281, "symmetry": "Au (∥ b)", "relative_intensity": 0, "raman_active": false, "kinetic_energy": "H 97%", "motion": "turns BH₄ groups"}, {"frequency_cm-1": 315, "symmetry": "Bu (⊥ b)", "relative_intensity": 3, "raman_active": false, "kinetic_energy": "N 43%, Ca 25%, H 22%"}, {"frequency_cm-1": 316, "symmetry": "Bg", "relative_intensity": null, "raman_active": true, "kinetic_energy": "H 91%", "motion": "turns BH₄ groups"}, {"frequency_cm-1": 316, "symmetry": "Ag", "relative_intensity": null, "raman_active": true, "kinetic_energy": "B 49%, H 37%", "motion": "shifts BH₄ groups"}, {"frequency_cm-1": 325, "symmetry": "Au (∥ b)", "relative_intensity": 5, "raman_active": false, "kinetic_energy": "N 47%, Ca 37%, H 16%"}, {"frequency_cm-1": 325, "symmetry": "Bu (⊥ b)", "relative_intensity": 34, "raman_active": false, "kinetic_energy": "H 32%, Ca 30%, B 26%"}, {"frequency_cm-1": 375, "symmetry": "Bg", "relative_intensity": null, "raman_active": true, "kinetic_energy": "H 77%, N 20%", "motion": "turns N₂H₄ groups"}, {"frequency_cm-1": 420, "symmetry": "Bu (⊥ b)", "relative_intensity": 35, "raman_active": false, "kinetic_energy": "H 78%, N 18%", "motion": "turns N₂H₄ groups"}, {"frequency_cm-1": 504, "symmetry": "Au (∥ b)", "relative_intensity": 3, "raman_active": false, "kinetic_energy": "H 97%", "motion": "turns BH₄ groups"}, {"frequency_cm-1": 551, "symmetry": "Au (∥ b)", "relative_intensity": 24, "raman_active": false, "kinetic_energy": "H 86%", "motion": "bends N₂H₄ groups"}, {"frequency_cm-1": 559, "symmetry": "Bg", "relative_intensity": null, "raman_active": true, "kinetic_energy": "H 95%", "motion": "turns BH₄ groups"}, {"frequency_cm-1": 581, "symmetry": "Ag", "relative_intensity": null, "raman_active": true, "kinetic_energy": "H 88%", "motion": "bends N₂H₄ groups"}, {"frequency_cm-1": 956, "symmetry": "Au (∥ b)", "relative_intensity": 14, "raman_active": false, "kinetic_energy": "N 85%", "motion": "stretches N–N"}, {"frequency_cm-1": 958, "symmetry": "Ag", "relative_intensity": null, "raman_active": true, "kinetic_energy": "N 85%", "motion": "stretches N–N"}, {"frequency_cm-1": 1068, "symmetry": "Bu (⊥ b)", "relative_intensity": 6, "raman_active": false, "kinetic_energy": "H 84%, B 16%", "motion": "bends BH₄ groups"}, {"frequency_cm-1": 1071, "symmetry": "Ag", "relative_intensity": null, "raman_active": true, "kinetic_energy": "H 84%, B 16%", "motion": "bends BH₄ groups"}, {"frequency_cm-1": 1111, "symmetry": "Bu (⊥ b)", "relative_intensity": 17, "raman_active": false, "kinetic_energy": "H 86%", "motion": "bends BH₄ groups"}, {"frequency_cm-1": 1117, "symmetry": "Ag", "relative_intensity": null, "raman_active": true, "kinetic_energy": "H 86%", "motion": "bends BH₄ groups"}, {"frequency_cm-1": 1138, "symmetry": "Bg", "relative_intensity": null, "raman_active": true, "kinetic_energy": "H 89%", "motion": "bends N₂H₄ groups"}, {"frequency_cm-1": 1151, "symmetry": "Au (∥ b)", "relative_intensity": 19, "raman_active": false, "kinetic_energy": "H 86%", "motion": "bends BH₄ groups"}, {"frequency_cm-1": 1159, "symmetry": "Bg", "relative_intensity": null, "raman_active": true, "kinetic_energy": "H 88%", "motion": "bends BH₄ groups"}, {"frequency_cm-1": 1167, "symmetry": "Bu (⊥ b)", "relative_intensity": 38, "raman_active": false, "kinetic_energy": "H 90%", "motion": "bends N₂H₄ groups"}, {"frequency_cm-1": 1178, "symmetry": "Au (∥ b)", "relative_intensity": 11, "raman_active": false, "kinetic_energy": "H 83%, N 16%", "motion": "bends N₂H₄ groups"}, {"frequency_cm-1": 1183, "symmetry": "Ag", "relative_intensity": null, "raman_active": true, "kinetic_energy": "H 82%, N 18%", "motion": "bends N₂H₄ groups"}, {"frequency_cm-1": 1239, "symmetry": "Bg", "relative_intensity": null, "raman_active": true, "kinetic_energy": "H 100%", "motion": "bends BH₄ groups"}, {"frequency_cm-1": 1241, "symmetry": "Au (∥ b)", "relative_intensity": 2, "raman_active": false, "kinetic_energy": "H 100%", "motion": "bends BH₄ groups"}, {"frequency_cm-1": 1282, "symmetry": "Bu (⊥ b)", "relative_intensity": 16, "raman_active": false, "kinetic_energy": "H 98%", "motion": "bends BH₄ groups"}, {"frequency_cm-1": 1297, "symmetry": "Ag", "relative_intensity": null, "raman_active": true, "kinetic_energy": "H 98%", "motion": "bends BH₄ groups"}, {"frequency_cm-1": 1337, "symmetry": "Bu (⊥ b)", "relative_intensity": 4, "raman_active": false, "kinetic_energy": "H 81%, N 19%", "motion": "bends N₂H₄ groups"}, {"frequency_cm-1": 1342, "symmetry": "Bg", "relative_intensity": null, "raman_active": true, "kinetic_energy": "H 81%, N 19%", "motion": "bends N₂H₄ groups"}, {"frequency_cm-1": 1388, "symmetry": "Au (∥ b)", "relative_intensity": 3, "raman_active": false, "kinetic_energy": "H 83%, N 17%", "motion": "bends N₂H₄ groups"}, {"frequency_cm-1": 1390, "symmetry": "Ag", "relative_intensity": null, "raman_active": true, "kinetic_energy": "H 84%, N 16%", "motion": "bends N₂H₄ groups"}, {"frequency_cm-1": 1633, "symmetry": "Bg", "relative_intensity": null, "raman_active": true, "kinetic_energy": "H 93%", "motion": "bends N₂H₄ groups"}, {"frequency_cm-1": 1634, "symmetry": "Au (∥ b)", "relative_intensity": 11, "raman_active": false, "kinetic_energy": "H 96%", "motion": "bends N₂H₄ groups"}, {"frequency_cm-1": 1657, "symmetry": "Bu (⊥ b)", "relative_intensity": 22, "raman_active": false, "kinetic_energy": "H 93%", "motion": "bends N₂H₄ groups"}, {"frequency_cm-1": 1671, "symmetry": "Ag", "relative_intensity": null, "raman_active": true, "kinetic_energy": "H 96%", "motion": "bends N₂H₄ groups"}, {"frequency_cm-1": 2328, "symmetry": "Bu (⊥ b)", "relative_intensity": 44, "raman_active": false, "kinetic_energy": "H 98%", "motion": "stretches B–H"}, {"frequency_cm-1": 2339, "symmetry": "Ag", "relative_intensity": null, "raman_active": true, "kinetic_energy": "H 99%", "motion": "stretches B–H"}, {"frequency_cm-1": 2346, "symmetry": "Au (∥ b)", "relative_intensity": 85, "raman_active": false, "kinetic_energy": "H 90%", "motion": "stretches B–H antisymmetrically"}, {"frequency_cm-1": 2372, "symmetry": "Bu (⊥ b)", "relative_intensity": 87, "raman_active": false, "kinetic_energy": "H 92%", "motion": "stretches B–H antisymmetrically"}, {"frequency_cm-1": 2375, "symmetry": "Bg", "relative_intensity": null, "raman_active": true, "kinetic_energy": "H 91%", "motion": "stretches B–H antisymmetrically"}, {"frequency_cm-1": 2376, "symmetry": "Ag", "relative_intensity": null, "raman_active": true, "kinetic_energy": "H 91%", "motion": "stretches B–H antisymmetrically"}, {"frequency_cm-1": 2436, "symmetry": "Bu (⊥ b)", "relative_intensity": 100, "raman_active": false, "kinetic_energy": "H 91%", "motion": "stretches B–H antisymmetrically"}, {"frequency_cm-1": 2450, "symmetry": "Ag", "relative_intensity": null, "raman_active": true, "kinetic_energy": "H 92%", "motion": "stretches B–H antisymmetrically"}, {"frequency_cm-1": 3370, "symmetry": "Bg", "relative_intensity": null, "raman_active": true, "kinetic_energy": "H 95%", "motion": "stretches N–H"}, {"frequency_cm-1": 3374, "symmetry": "Au (∥ b)", "relative_intensity": 21, "raman_active": false, "kinetic_energy": "H 95%", "motion": "stretches N–H symmetrically"}, {"frequency_cm-1": 3374, "symmetry": "Bu (⊥ b)", "relative_intensity": 0, "raman_active": false, "kinetic_energy": "H 95%", "motion": "stretches N–H"}, {"frequency_cm-1": 3375, "symmetry": "Ag", "relative_intensity": null, "raman_active": true, "kinetic_energy": "H 95%", "motion": "stretches N–H symmetrically"}, {"frequency_cm-1": 3463, "symmetry": "Au (∥ b)", "relative_intensity": 22, "raman_active": false, "kinetic_energy": "H 92%", "motion": "stretches N–H antisymmetrically"}, {"frequency_cm-1": 3463, "symmetry": "Ag", "relative_intensity": null, "raman_active": true, "kinetic_energy": "H 92%", "motion": "stretches N–H antisymmetrically"}, {"frequency_cm-1": 3475, "symmetry": "Bg", "relative_intensity": null, "raman_active": true, "kinetic_energy": "H 92%", "motion": "stretches N–H antisymmetrically"}, {"frequency_cm-1": 3477, "symmetry": "Bu (⊥ b)", "relative_intensity": 51, "raman_active": false, "kinetic_energy": "H 92%", "motion": "stretches N–H antisymmetrically"}]}, "ground_state": {"method": "r²SCAN+rVV10", "program": "dft", "energy_above_hull_meV_per_atom": 180, "magnetic_order": "none"}, "notes_on_the_results": {"notes": ["The second strongest line, at 2372 cm⁻¹, is 87% as strong as the strongest, so a small error could make them change places.", "The Born charges, as means over directions and each element's atoms, are 2.14 for Ca, 0.22 for B, −0.55 for N and −0.03 for H. A line's dipole needn't follow from the mean Born charges, since their principal values run from −0.67 to 0.45 for H.", "The lowest vibration at Γ, at 55 cm⁻¹, is too near zero to tell whether the crystal would distort."]}, "run_times": {"this_property": ["r²SCAN+rVV10 finite-difference Γ-point phonons with their ground state (23 atoms, 60 k-points): 52 s on 16 vCPUs (AMD EPYC).", "r²SCAN DFPT permittivity and Born charges with their ground state (23 atoms, 60 k-points, further k-points of its own for the field's response): 10 s on 16 vCPUs (AMD EPYC).", "Together these used 17 vCPU-minutes."]}}